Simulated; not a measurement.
{"film": "amorphous Ga–Zn oxide (Ga:Zn = 1:5)", "defect": "one H in an oxygen vacancy", "method": "Plane-wave PAW DFT in VASP 6.6.1, with the potentials In_d, Ga_d_GW, Zn, O and H, at 450 eV, in a periodic amorphous cell of about 72 metal atoms, made self-consistent at the one k-point (¼, ¼, ¼). Each run begins with a rough one in PBEsol, which in a charged cell gives a BRMIX warning, as it starts from neutral atoms. Every run is a single point at a structure that r²SCAN relaxed in our DFT code, in a cell that a learned potential had quenched. A defect's structure is a minimum from a search about one site. It needn't be the lowest there, nor its charge the stable one. The cell has one defect for about 100 O, and a uniform background cancels any charge. Its O are matched to the perfect film's by the least movement, which also names any vacant site, and a distance from the defect is from the nearest of that site and its H. r²SCAN and LAK are meta-GGAs, and HSE06 is a screened hybrid. A quadrupole coupling, as NMR sees it, is C_Q = eQV_zz/h, where V_zz is the largest principal value in size of the electric field gradient at the nucleus, with the atoms at rest and no spin. η is that tensor's asymmetry, from 0 to 1, and near 1 the sign of C_Q means little. Q is 2.85783 for ²H, −25.58 for ¹⁷O, 772 for ¹¹⁵In, 107 for ⁷¹Ga and 122 for ⁶⁷Zn, in mb (Pyykkö, Mol. Phys. 116, 1328, 2018), the last good to 8%. The cores are frozen, so their polarisation is left out. The atoms described are any H, any hydroxyl's O, the nearest metal to any H on metal and, where electrons are trapped, the nearby metal or pair of metals whose spheres gain most s electrons in r²SCAN. Beside an H, those must also match the metals that hold the electrons in our DFT code. If that leaves no O or no metal, the most changed one is added, which is that within 4 Å whose 1s level the defect moves most, up or down. In, Ga and Zn count as bonded to O within 2.65, 2.35 and 2.5 Å, and to H within 2.45, 2.2 and 2.25, and H to O within 1.3.", "film's_making": "The film is modelled by 7 cubic, periodic and stoichiometric cells of 150 atoms, with no surface and no hydrogen of their own. A learned potential cooled each from a melt, at 30 K/ps from 1,900 to 700 K, at no pressure. Most compositions were cooled more slowly, but those like this one then tend to crystallise. 1 more of this film's cells was dropped for beginning to crystallise. r²SCAN relaxed the cells to zero pressure, though a cube keeps a shear stress of about 1 GPa, and aged them: it put a vacancy (neutral, and +2) or a proton at each O, or a hydride beside each metal atom, relaxed, undid that and relaxed again, and kept any form that was over 0.04 eV lower with no O–O or metal–metal bond. A wider search can still find lower ones. A sputtered or ALD film isn't made so, and its structure may differ.", "known_errors": "Against PySCF's r²SCAN with all electrons in 11 small molecules, the gradients at In, Ga and Zn were on average 10 to 12% too small with the usual potentials, and 2 to 4% with semicore ones, which free the next s and p shells. With either they were about 4% too small at O, and 3% too large at H. In four cells of amorphous InGaZnO₄, semicore potentials raised In's by 10%, Ga's by 9% and Zn's by 4%. No value here is corrected for that. In five defects' cells with the usual potentials, a cutoff of 600 eV or four k-points moved an element's in r²SCAN by under 1% on average. No larger cell was tried, and no second code has repeated a film.", "lab_check": "Against seven measured couplings of Zn, Ga and O in crystalline oxides and hydroxides, r²SCAN's median miss was 20%, which misses our bar of 15%, LAK's 20% and HSE06's 18%. r²SCAN's were 20 to 26% too small at three Ga, 43% at the one Zn, and up to 17% too large at three O. With semicore potentials, which we tried afterwards, its median miss was 18%. We found none at In or H, or in a film.", "series": "Quadrupole couplings: single H atoms in oxygen vacancies in amorphous Ga–Zn oxide (Ga:Zn = 1:5)", "cell": {"name": "cell 1, site 130", "atoms_with_no_defect": "Ga12 Zn60 O78", "side_Å": 12.43, "film's_density_g/cm³": 5.27}, "charge": "+1", "hydrogen_is": "H on metal", "metals_about_the_vacant_site_in_the_perfect_film": "GaZn3", "atoms_within_4_Å_of_the_defect_or_described_below,_by_their_numbers_in_this_cell,_xyz_in_Å": "the vacant site: -0.42 0.21 0.00; H 149: 0.00 0.00 0.00; Zn 41: -0.02 1.65 0.14; Zn 31: 0.87 -0.61 -1.39; Zn 17: -0.74 -1.10 1.65; Ga 7: -2.71 0.82 -0.07; O 87: -2.48 -0.50 1.21; O 123: -1.82 2.39 0.27; O 101: -2.64 -0.05 -1.70; O 72: 0.30 -2.38 -1.50; O 136: 1.23 2.35 1.41; O 116: 2.80 -0.69 -0.94; O 135: 0.45 -0.40 3.00; O 91: 1.15 2.60 -1.20; O 137: 0.33 -0.05 -3.16; O 78: -0.78 -3.03 1.28; Zn 63: -1.52 0.38 -3.21; Zn 71: 3.00 1.26 -1.28; Zn 70: 0.91 1.51 3.07; Ga 9: -0.56 -3.58 -0.48; O 97: 2.02 -2.71 1.61; Zn 59: 2.31 -1.22 2.78; Zn 23: 3.15 -2.41 0.06; Zn 37: -2.79 -2.13 -2.20", "nuclei": [{"nucleus": "²H of atom 149", "is": "an H on metal", "neighbours_(and_how_many_O_each_metal_has)": "Zn at 1.66 Å (3 O), Zn at 1.74 Å (3 O), Zn at 2.12 Å (3 O); nearest O at 2.80 and 2.83 Å", "C_Q_MHz": {"r²SCAN": -0.045, "LAK": -0.046, "HSE06": -0.047}, "η": {"r²SCAN": 0.94, "LAK": 0.93, "HSE06": 0.9}}, {"nucleus": "¹⁷O of atom 87", "is": "the most changed O within 4 Å", "neighbours_(and_how_many_O_each_metal_has)": "Ga at 1.84 Å (4 O), Zn at 1.90 Å (3 O), Zn at 1.93 Å (4 O)", "from_the_defect_Å": 2.49, "in_the_perfect_film": "Ga at 1.87 Å (5 O), Zn at 1.91 Å (4 O), Zn at 1.96 Å (4 O)", "moved_from_there_Å": 0.2, "in_the_perfect_film_in_r²SCAN": {"C_Q_MHz": 3.32, "η": 0.22}, "C_Q_MHz": {"r²SCAN": 4.48, "LAK": 4.21, "HSE06": 4.65}, "η": {"r²SCAN": 0.22, "LAK": 0.23, "HSE06": 0.23}}, {"nucleus": "⁶⁷Zn of atom 41", "is": "the nearest metal to an H on metal", "neighbours": "O at 1.91, 1.95 and 2.01 Å; H at 1.66 Å; nearest metal Ga at 2.76 Å", "from_the_defect_Å": 1.5, "in_the_perfect_film": "O at 1.91, 1.91, 1.95 and 2.05 Å; nearest metal Ga at 2.68 Å", "moved_from_there_Å": 0.45, "in_the_perfect_film_in_r²SCAN": {"C_Q_MHz": 22.9, "η": 0.93}, "C_Q_MHz": {"r²SCAN": 15.9, "LAK": 16.3, "HSE06": 16.5}, "η": {"r²SCAN": 0.8, "LAK": 0.75, "HSE06": 0.77}}], "other_atoms_within_4_Å": {"columns": "the atom (and its neighbours), its distance from the defect in Å, C_Q in MHz in the perfect film in r²SCAN, the same here in r²SCAN, LAK and HSE06, and η here in r²SCAN", "rows": ["Zn 31 (3 O and 1 H, was 4 O) 1.74 -6.2 16.3 16.1 16.5 0.19", "Zn 17 (3 O and 1 H, was 4 O) 2.12 15.7 41.2 41.9 41.7 0.30", "Ga 7 (4 O, was 5 O) 2.37 8.7 -10.1 -10.2 -10.4 0.85", "O 123 (GaZn3) 2.61 -2.31 -2.98 -2.80 -3.13 0.76", "O 101 (GaZn3) 2.81 -2.87 -3.56 -3.37 -3.70 0.75", "O 72 (GaZn2) 2.83 3.55 3.89 3.59 4.10 0.55", "O 136 (GaZn2) 3.00 4.41 -4.48 -4.16 -4.68 0.93", "O 116 (Zn4) 3.04 -3.89 -3.59 -3.39 -3.70 0.53", "O 135 (Zn4) 3.07 1.83 2.24 2.21 2.25 0.47", "O 91 (Ga2Zn2) 3.08 -2.75 -2.57 -2.43 -2.70 0.95", "O 137 (GaZn2) 3.18 5.25 5.56 5.27 5.71 0.36", "O 78 (Ga2Zn) 3.38 4.15 4.04 3.76 4.16 0.28", "Zn 63 (4 O) 3.40 27.8 25.1 25.6 25.6 0.77", "Zn 71 (4 O) 3.49 20.9 26.1 26.6 27.0 0.43", "Zn 70 (4 O) 3.54 27.5 20.3 20.7 20.5 0.13", "Ga 9 (4 O) 3.65 -6.8 -5.6 -5.6 5.9 0.99", "O 97 (GaZn2) 3.74 5.26 5.30 4.93 5.50 0.81", "Zn 59 (4 O) 3.81 23.9 24.1 24.5 24.4 0.24", "Zn 23 (4 O) 3.97 12.7 11.1 11.4 11.5 0.75", "Zn 37 (4 O) 4.00 29.3 30.1 30.8 30.7 0.54"]}, "run_times": ["r²SCAN ground state, with core levels and field gradients, in VASP, 2 runs (150 atoms): 291 to 401 s each on 16 vCPUs (Intel Xeon).", "LAK ground state, with core levels and field gradients, in VASP (150 atoms): 632 s on 16 vCPUs (Intel Xeon).", "HSE06 ground state, with core levels and field gradients, in VASP (150 atoms): 3,506 s on 16 vCPUs (AMD EPYC)."]}